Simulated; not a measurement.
{"property": "XPS core-level shifts at a defect", "host": "silicon", "formula": "Si", "space_group": "Fd-3m", "defect": "As on a site of Si next to Zn on a site of Si", "symbol": "As_Si–Zn_Si(-1)", "charge": -1, "series": ["Core-level shifts of As in silicon", "Core-level shifts of Zn in silicon", "Core-level shifts of the host's atoms around a guest on a site of Si next to Zn on a site of Si in silicon"], "method": "Every value is calculated by DFT, and not measured, in the plane-wave PAW program VASP 6.6.1. The cell has 216 sites, on a lattice from r²SCAN in our DFT code, with one mean-value k-point, a cutoff of 320 eV, a finer grid for the density than usual and the PAW files As_GW, Si_GW and Zn. The start is the lowest state of this charge in an earlier search of many sites, shapes and spins, in r²SCAN and HSE06. Its relaxation is in the meta-GGA r²SCAN, as a closed shell. That state's bonds, charges and core levels are used to choose at most three atoms, within 5.5 Å of the defect. On that structure, r²SCAN, the screened hybrid HSE06 and the GGA PBEsol give each one's binding energy as the difference of two total energies (ΔSCF), without and with a whole core hole. Its electron leaves the cell, the valence electrons relax, and the atoms and the other core electrons are held. The hole has no spin, and there is no spin–orbit coupling. Such an energy holds a constant of the PAW file, so only its shift is given, from a reference in the same supercell. Our own code aligns each cell with the perfect one by its far atoms' core levels, and takes out the potential of a charged defect's images, as Kumagai and Oba's point charges (Phys. Rev. B 89, 195205) in the crystal's calculated static permittivity. The warm-ups start from neutral atoms' density, which in a charged cell draws a harmless warning from VASP's mixer (BRMIX).", "definitions": "A positive shift is to a higher binding energy. It's that between two peaks of one sample, with one Fermi level, in the limit of few defects. A defect that moves the Fermi level also moves all the peaks together, which isn't counted. A charged defect's own potential is counted, with no screening by free carriers or by a nearby defect of the other sign. The initial-state part is from the Kohn–Sham core level in the ground state, and the screening part is the rest, which is negative where the electrons screen the hole better than at the reference. The final state is the one that an SCF with a closed shell reached, and there are no satellites, widths or intensities. Few atoms lie beside a dilute defect, so a shift doesn't show that its peak could be seen. A small v is a vacancy.", "lab_check": "This method missed its lab check, whose mark was a mean miss of 25%. On 36 shifts of a host's atom with one or two known bonds changed, r²SCAN's mean miss was 0.63 eV, or 56% of the measured shifts' mean size (59% in HSE06 and 52% in PBEsol). Of the 34 that were measured at 0.3 eV or more, it gave 33 the right sign and 1 almost no shift, but it gave the smaller shift of Si–H in silicon the wrong sign. All are lines of O, C, Si, Ge or As, so no metal's line was checked, and none was measured at a lone defect in a bulk crystal. They are of the same bond at a surface, at an interface or in a film, where its strain, screening and charge differ. Our shift was too large in 13 of the 14 where our defect was charged (mostly O–H), and too small in 15 of the 22 where it was neutral. On 6 shifts between two forms of a guest, mostly in heavily doped or implanted samples, r²SCAN's mean miss was 2.55 eV (89%), with every sign right. Most of that miss is from two shifts in SiO₂ between forms of opposite charge, which it made about 2.5 times too large.", "known_error": "In our tests in r²SCAN, a cell about twice as large moved 35 shifts at 16 charged defects by a mean 0.02 eV (1.5% of their mean size) and at most 0.08, and 12 shifts at 6 neutral ones by a mean 0.04 eV (6%) and at most 0.15, at a deep defect in silicon. A cutoff of 600 eV with harder PAW files for the light elements moved 20 shifts by a mean 0.01 eV (0.7%). Like atoms' core levels in the perfect cells differ by up to 0.04 eV, and mostly by under 0.01, so a shift of under 0.1 eV means little. Searching 61 defects again, with three times the random moves, found a lower state at 7 of their 183 stable charges (4%).", "notes": ["With one k-point, atoms that should be alike beside a deep defect in silicon can differ in their places and shifts, and the most shifted of them is the one given. ", "This PAW file for As freezes the shallow 3d shell that holds the hole, which can put its shifts off, above all beside O or F. ", "In our tests on a few gas molecules, the frozen core of this PAW file for Si made Si 2p shifts about 10% larger than all-electron ΔSCF's in PySCF with bonds to F or Cl, and about 20% with bonds to O."], "lines": [{"line": "As 3d", "atom": "As1", "which": "the defect's own As", "neighbours_in_r²SCAN": "3 Si at 2.39 Å and 1 Zn at 2.46 Å", "against": "the line of As_Si(+1) in the same crystal", "shift_eV": {"r²SCAN": -1.19, "HSE06": -1.21, "PBEsol": -1.09}, "agreement_between_methods": "The three methods agree on the sign. They span 0.12 eV, or 10% of their mean size.", "parts_in_r²SCAN_eV": {"initial_state": -1.23, "screening": 0.04}, "alignment_and_images_included_in_r²SCAN_eV": -0.45, "reference_sites_in_r²SCAN": [{"neighbours": "4 Si at 2.42 Å"}]}, {"line": "Zn 2p", "atom": "Zn2", "which": "the defect's own Zn", "neighbours_in_r²SCAN": "3 Si at 2.34 Å and 1 As at 2.46 Å", "against": "the line of Zn_Si(-2) in the same crystal", "shift_eV": {"r²SCAN": 0.53, "HSE06": 0.56, "PBEsol": 0.48}, "agreement_between_methods": "The three methods agree on the sign. They span 0.08 eV, or 15% of their mean size.", "parts_in_r²SCAN_eV": {"initial_state": 0.33, "screening": 0.2}, "alignment_and_images_included_in_r²SCAN_eV": 0.22, "reference_sites_in_r²SCAN": [{"neighbours": "4 Si at 2.34 Å"}]}, {"line": "Si 2p", "atom": "Si3", "which": "the Si whose bonds the defect changes most, or one of several such, which is on or near a site of its own, 2.3 Å from the nearest part of the defect", "neighbours_in_r²SCAN": "1 Zn at 2.34 Å and 3 Si at 2.34 Å", "against": "the line of Si in the perfect crystal", "shift_eV": {"r²SCAN": -1.01, "HSE06": -1.04, "PBEsol": -0.91}, "agreement_between_methods": "The three methods agree on the sign. They span 0.13 eV, or 13% of their mean size.", "parts_in_r²SCAN_eV": {"initial_state": -1.0, "screening": -0.01}, "alignment_and_images_included_in_r²SCAN_eV": -0.23, "reference_sites_in_r²SCAN": [{"neighbours": "4 Si at 2.36 Å"}]}], "structure_in_r²SCAN": {"shape": "One As lies on a 4-fold site of Si, with 3 Si at 2.39 Å and 1 Zn at 2.46 Å. One Zn lies on a 4-fold site of Si, with 3 Si at 2.34 Å and 1 As at 2.46 Å. Those two atoms are 2.46 Å apart.", "largest_force_eV_per_Å": 0.02, "triplet_above_the_closed_shell_at_this_structure_and_k_point_eV": 0.91, "nearest_and_most_shifted_atoms": {"columns": "atom, x, y and z (Å from the defect's middle), and initial-state shift (eV; As 3d, Si 2p and Zn 2p) from its own site in the perfect crystal, or for one of the defect's own atoms from its reference", "rows": ["As1 -0.708 0.711 0.708 -1.23", "Zn2 0.708 -0.711 -0.707 +0.33", "Si3 2.019 -2.012 0.723 -1.00", "Si4 -0.722 -2.011 -2.019 -1.00", "Si5 2.014 0.723 -2.014 -0.97", "Si6 0.648 2.104 2.101 +0.16", "Si7 -2.101 2.104 -0.649 +0.16", "Si8 -2.102 -0.646 2.101 +0.15", "Si9 3.370 -0.622 -3.371 -0.40", "Si10 3.373 -3.372 -0.621 -0.41", "Si11 0.620 -3.372 -3.374 -0.41", "Si12 -0.689 -2.013 3.417 -0.18", "Si13 -3.417 -2.013 0.689 -0.18", "Si14 2.016 0.694 3.418 -0.18", "Si15 2.017 3.422 0.690 -0.18", "Si16 -0.690 3.421 -2.017 -0.18", "Si17 3.385 -0.684 2.074 -0.39", "Si18 -2.074 -0.684 -3.385 -0.39"]}, "references": {"As_Si(+1)": "One As lies on a 4-fold site of Si, with 4 Si at 2.42 Å.", "Zn_Si(-2)": "One Zn lies on a 4-fold site of Si, with 4 Si at 2.34 Å."}, "primitive_cell_Å": ["0.0000 2.7221 -2.7221", "-2.7221 -2.7221 0.0000", "0.0000 2.7221 2.7221"], "supercell_matrix": [[-3, -6, -3], [-3, 0, 3], [-3, 0, -3]], "nearest_image_Å": 16.3}, "run_times": ["r²SCAN relaxation in VASP, with core levels and a triplet's single point, 3 runs (216 atoms): 919 to 1,458 s each on 16 vCPUs (AMD EPYC, Intel Xeon).", "r²SCAN relaxation of the perfect cell in VASP, with core levels (216 atoms): 389 s on 16 vCPUs (AMD EPYC).", "r²SCAN single point in VASP, and its Bader charges in critic2 (216 atoms): 1,097 s on 16 vCPUs (AMD EPYC).", "r²SCAN single points without a core hole and with each, in VASP, from a semilocal warm-up, 4 runs (216 atoms): 480 to 2,939 s each on 16 vCPUs (AMD EPYC).", "HSE06 single point without a core hole, in VASP, from a semilocal warm-up, 4 runs (216 atoms): 1,079 to 1,263 s each on 16 vCPUs (AMD EPYC).", "HSE06 single point with a core hole, in VASP, from a semilocal warm-up, 6 runs (216 atoms): 831 to 1,282 s each on 16 vCPUs (AMD EPYC, Intel Xeon).", "PBEsol single points without a core hole and with each, in VASP, from a semilocal warm-up, 4 runs (216 atoms): 338 to 892 s each on 16 vCPUs (AMD EPYC, Intel Xeon).", "PBEsol single point without a core hole, in VASP, from a semilocal warm-up (216 atoms): 176 s on 16 vCPUs (AMD EPYC)."]}